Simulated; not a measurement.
{"material": "AlN with Zn on 8.33% of the cation sites and Zr on 8.33% of the cation sites, as a (0001) film at 0% biaxial strain", "series": ["AlN with 4 X on cation sites and 4 Zr on cation sites, in a cell of 48 formula units, as a film at 0% strain: the element X changes", "AlN with 4 Zn on cation sites and 4 X on cation sites, in a cell of 48 formula units, as a film at 0% strain: the element X changes", "AlN with n Zn on cation sites and n Zr on cation sites, in a cell of 48 formula units, as a film at 0% strain: the number n changes", "AlN with 4 Zn on cation sites and 4 Zr on cation sites, in a cell of 48 formula units, as a film: the strain changes"], "method": "Plane-wave PAW DFT in our DFT code, with static nuclei, in a neutral periodic cell of 48 formula units, Al40Zn4Zr4N48. Structures were searched with the learned potential PET-MAD, which also proposed the steps, and relaxed on r²SCAN+rVV10's forces at the k-point (¼, ¼, ¼). Values in r²SCAN, PBEsol and LDA are each relaxed again in that functional, on its own lattice, and HSE06's are single points on the r²SCAN+rVV10 structures. Energies, gaps and charges are taken on four k-points that include Γ, after a search for lower electronic states, which also tries spin in the main method, and in the others if the gap is narrow. A gap is between the last filled and the first empty level there, a defect's included. The smooth cutoff is centred at 570 eV, or 510 eV in HSE06. The film is a bulk cell with no surfaces, whose plane is held at this strain from the same composition's stress-free wurtzite phase (positive is tensile). Its height is free. The cations are in one fixed quasi-random arrangement. Coordinations are Hoppe's effective ones, with their weighted bond lengths. The layered structure is the wurtzite's own cell, relaxed with each column's mean buckling held at zero, so it needn't be a minimum. Two cells' levels are lined up by the mean electrostatic potential at their N atoms. There is no vibrational, surface or interface energy.", "known_errors": ["The checks against measurements give mean differences, for r²SCAN+rVV10 unless another method is named. Our marks were set beforehand. A value's is in brackets, and changes between compositions or stresses have to be within 50% of their size, with 80% going the right way.", "The lattice constant a, against AlScN and GaScN films: 0.8% off on 13 values (mark 1%); the changes are 31% off; 9 of 9 go the right way. This met our marks.", "The ratio c/a, against AlScN, AlBN, GaScN and ZnMgO films: 0.9% off on 20 values (mark 1.5%); the changes are 33% off; 12 of 12 go the right way. This met our marks.", "The HSE06 gap, against AlScN, AlBN, AlYN and ZnMgO films: 12% off on 13 values (mark 10%); the changes are 39% off; 7 of 8 go the right way. This missed our marks.", "The dopant's share past which rock salt is lower than wurtzite, against where it first appears in films: 33% off on 4 values (mark 25%). This missed our marks. It's 49% against 35 to 40% in AlScN, 37% against 58% in ZnMgO, and 19% against 30% in AlCrN.", "Other dopants weren't checked, nor the effects of vacancies or strain.", "VASP's r²SCAN+rVV10 differs by 1% on 7 energies (of 339 meV per formula unit on average).", "In undoped crystals, on 33 energies (of 350 meV per formula unit on average), the differences from the RPA are 3% for r²SCAN+rVV10, 5% for r²SCAN, 9% for PBEsol, 6% for LDA and 4% for HSE06.", "A doped cell's stress-free phases are searched twice, the second time harder. So a lower form may remain.", "Another quasi-random arrangement of the dopants changed 36 energies between phases by 5% on average, and 27 meV per formula unit at most."], "energy_over_the_wurtzite_phase_meV_per_formula_unit": {"layered hexagonal (held flat)": {"r²SCAN+rVV10": 357.0, "r²SCAN": 361.3, "PBEsol": 320.8, "LDA": 328.2, "HSE06": 352.7, "methods_agree_on_the_sign": "yes"}}, "lowest_of_these": {"r²SCAN+rVV10": "wurtzite", "r²SCAN": "wurtzite", "PBEsol": "wurtzite", "LDA": "wurtzite", "HSE06": "wurtzite"}, "changes": {"from": "AlN with Zn on 8.33% of the cation sites and Zr on 8.33% of the cation sites, stress-free", "the layered hexagonal (held flat) phase's energy over the wurtzite phase's, in meV per formula unit": {"r²SCAN+rVV10": 167.5, "r²SCAN": 162.2, "PBEsol": 165.8, "LDA": 174.8, "HSE06": 167.7, "methods_agree_on_the_sign": "yes"}, "the wurtzite phase's gap, in eV": {"r²SCAN+rVV10": 0.0, "r²SCAN": 0.0, "PBEsol": 0.0, "LDA": 0.0, "HSE06": 0.0, "methods_agree_on_the_sign": "too close to tell"}, "the wurtzite phase's last filled and first empty levels, in eV": {"HSE06": [0.0, 0.0]}}, "phases": {"wurtzite": {"search": "PET-MAD relaxed 17 starts, of which 17 kept this phase, and r²SCAN+rVV10 refined 1.", "r²SCAN+rVV10": {"a_A": 3.165, "c_A": 5.012, "c_over_a": 1.584, "mean_u": 0.3852, "least_and_most_buckling_of_a_column_A": [0.34, 0.65], "volume_per_cation_site_A3": 21.74, "by_element": {"Al": {"coordination": 4.0, "bond_A": 1.895, "bader_charge_e": 2.5}, "Zn": {"coordination": 3.9, "bond_A": 2.036, "bader_charge_e": 1.09}, "Zr": {"coordination": 4.0, "bond_A": 2.056, "bader_charge_e": 2.29}, "N": {"coordination": 3.9, "bond_A": 1.913, "bader_charge_e": -2.36}}, "mean_stress_in_the_plane_GPa": 0.0}, "r²SCAN": {"a_A": 3.169, "c_A": 5.02}, "PBEsol": {"a_A": 3.171, "c_A": 5.015}, "LDA": {"a_A": 3.147, "c_A": 4.974}, "gap_eV": {"r²SCAN+rVV10": 2.7, "r²SCAN": 2.72, "PBEsol": 2.34, "LDA": 2.32, "HSE06": 3.53}}, "layered hexagonal (held flat)": {"r²SCAN+rVV10": {"a_A": 3.165, "c_A": 4.545, "c_over_a": 1.436, "mean_u": 0.5, "least_and_most_buckling_of_a_column_A": [0.0, 0.0], "volume_per_cation_site_A3": 19.71, "by_element": {"Al": {"coordination": 3.5, "bond_A": 1.832, "bader_charge_e": 2.52}, "Zn": {"coordination": 3.4, "bond_A": 1.94, "bader_charge_e": 1.12}, "Zr": {"coordination": 4.1, "bond_A": 2.019, "bader_charge_e": 2.29}, "N": {"coordination": 3.5, "bond_A": 1.849, "bader_charge_e": -2.38}}, "mean_stress_in_the_plane_GPa": -27.8}, "r²SCAN": {"a_A": 3.169, "c_A": 4.564}, "PBEsol": {"a_A": 3.171, "c_A": 4.535}, "LDA": {"a_A": 3.147, "c_A": 4.486}, "gap_eV": {"r²SCAN+rVV10": 2.18, "r²SCAN": 2.21, "PBEsol": 1.78, "LDA": 1.75, "HSE06": 2.92}, "last_filled_and_first_empty_levels'_shifts_from_the_wurtzite_phase_eV": {"HSE06": [0.97, 0.35]}}}, "r²SCAN+rVV10_structure_of_the_wurtzite_phase": {"cell_A": [[9.494, 0.0, 0.0], [0.0, 10.963, 0.0], [0.0, 0.0, 10.024]], "fractional_positions": {"Al": "0.9992 0.9999 0.9981; 0.1656 0.2466 0.9986; 0.0020 0.1611 0.2511; 0.1654 0.4078 0.2493; 0.9994 0.9990 0.5018; 0.1639 0.2443 0.5020; 0.0001 0.1653 0.7498; 0.1631 0.4120 0.7542; 0.0053 0.5030 0.9944; 0.1601 0.7559 0.9936; 0.0021 0.6733 0.2540; 0.1637 0.9258 0.2515; 0.9974 0.5007 0.5082; 0.1625 0.7588 0.5049; 0.0004 0.6682 0.7497; 0.1658 0.9200 0.7505; 0.3329 0.0009 0.9966; 0.5012 0.2470 0.9987; 0.3319 0.1669 0.2498; 0.5006 0.4021 0.2472; 0.5033 0.2422 0.5015; 0.3340 0.1645 0.7502; 0.3326 0.4921 0.9976; 0.4993 0.7564 0.9884; 0.4994 0.9301 0.2542; 0.5010 0.7592 0.5103; 0.4992 0.9209 0.7508; 0.8324 0.2439 0.9927; 0.6659 0.1588 0.2517; 0.6688 0.9984 0.5008; 0.8335 0.2452 0.5061; 0.6651 0.1647 0.7502; 0.8345 0.4156 0.7547; 0.6622 0.4984 0.9890; 0.8381 0.7539 0.9925; 0.8369 0.9235 0.2521; 0.6718 0.4977 0.5128; 0.8367 0.7528 0.5080; 0.6686 0.6689 0.7515; 0.8343 0.9186 0.7509", "Zn": "0.3320 0.0027 0.5028; 0.5019 0.4091 0.7537; 0.3309 0.6713 0.7568; 0.6670 0.9998 0.9999", "Zr": "0.3268 0.6699 0.2264; 0.3352 0.4965 0.5009; 0.8377 0.4120 0.2424; 0.6680 0.6747 0.2471", "N": "0.9995 0.0024 0.1890; 0.1618 0.2470 0.1894; 0.9976 0.1650 0.4411; 0.1503 0.4107 0.4382; 0.9991 0.0023 0.6904; 0.1651 0.2486 0.6919; 0.0004 0.1659 0.9395; 0.1651 0.4133 0.9438; 0.0157 0.5099 0.1870; 0.1501 0.7637 0.1859; 0.9992 0.6648 0.4432; 0.1549 0.9153 0.4362; 0.0000 0.4994 0.6966; 0.1559 0.7570 0.6912; 0.0006 0.6659 0.9391; 0.1651 0.9191 0.9416; 0.3309 0.0029 0.1907; 0.5029 0.2414 0.1907; 0.3321 0.1817 0.4353; 0.5196 0.4096 0.4372; 0.3310 0.0001 0.7028; 0.4998 0.2371 0.6864; 0.3323 0.1683 0.9428; 0.4980 0.4143 0.9553; 0.3335 0.4815 0.1985; 0.5008 0.7699 0.1812; 0.3336 0.6801 0.4400; 0.5102 0.9141 0.4393; 0.3219 0.4958 0.6979; 0.5090 0.7548 0.6956; 0.3296 0.6637 0.9760; 0.4899 0.9153 0.9369; 0.6696 0.9979 0.2031; 0.8341 0.2354 0.1861; 0.6712 0.1650 0.4416; 0.8349 0.4152 0.4493; 0.6695 0.9997 0.6907; 0.8344 0.2507 0.6944; 0.6661 0.1761 0.9360; 0.8363 0.4169 0.9512; 0.6551 0.4960 0.1834; 0.8466 0.7579 0.1863; 0.6677 0.6651 0.4529; 0.8353 0.9143 0.4427; 0.6779 0.5046 0.6978; 0.8347 0.7508 0.6948; 0.6677 0.6678 0.9474; 0.8443 0.9132 0.9368"}}, "run_times": ["one phase's search with PET-MAD, and its r²SCAN+rVV10 relaxations in our DFT code, 2 runs (96 atoms): 121 to 228 s each on 8 vCPUs (AMD EPYC).", "one phase's r²SCAN+rVV10 relaxations in our DFT code as a clamped film, with starts and steps from PET-MAD (96 atoms): 139 s on 8 vCPUs (Intel Xeon).", "one route's r²SCAN+rVV10 relaxations and elastic bands in our DFT code, with starts and steps from PET-MAD (96 atoms): 607 s on 8 vCPUs (AMD EPYC 9755).", "r²SCAN+rVV10 single points in our DFT code, with a search for lower electronic states and Bader charges (96 atoms): 418 s on 8 vCPUs (AMD EPYC 9755).", "the phases, bands and saddle relaxed again in r²SCAN, in our DFT code, with steps from PET-MAD (96 atoms): 458 s on 8 vCPUs (AMD EPYC 9755).", "r²SCAN single points in our DFT code, with a search for lower electronic states (96 atoms): 224 s on 8 vCPUs (AMD EPYC 9755).", "the phases, bands and saddle relaxed again in PBEsol, in our DFT code, with steps from PET-MAD (96 atoms): 371 s on 8 vCPUs (AMD EPYC 9755).", "PBEsol single points in our DFT code, with a search for lower electronic states (96 atoms): 40 s on 8 vCPUs (AMD EPYC 9755).", "the phases, bands and saddle relaxed again in LDA, in our DFT code, with steps from PET-MAD (96 atoms): 455 s on 8 vCPUs (AMD EPYC 9755).", "LDA single points in our DFT code, with a search for lower electronic states (96 atoms): 35 s on 8 vCPUs (AMD EPYC 9755).", "HSE06 single points in our DFT code, with a search for lower electronic states (96 atoms): 25 s on one H100."]}